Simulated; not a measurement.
{"formula": "K2Re3S6", "space_group": "C2/c", "property": "spin–orbit splittings at the band edges", "method": {"name": "r²SCAN with spin–orbit coupling", "program": "dft", "known_error": "In our tests on 11 semiconductors with no atom heavier than tellurium, r²SCAN's split-off energies were typically 5% under the measured ones (in Carrier and Wei, arXiv:cond-mat/0403409), while its gaps are usually too narrow, and its spin splittings have had only one test against measurement (Sakano et al., arXiv:1205.3005)."}, "notes": ["The bands, and so the gap, were made self-consistent with spin–orbit coupling, with no atom moved.", "The crystal has an inversion, which with time reversal keeps every level twofold, so no band's spins are split.", "Coordinates of k are in the reciprocal axes of the conventional cell.", "The remaining notes are on the crystal's structure and ground state.", "The gap in r²SCAN is typically 20 to 30% too narrow, by our tests."], "structure": {"cell": {"a": 16.571, "b": 9.787, "c": 11.909, "beta": 91.47}, "sites": [["K", "4e", 0, 0.1084, 0.25], ["K", "4e", 0, 0.7141, 0.25], ["K", "8f", 0.116, 0.2578, 0.0189], ["Re", "8f", 0.1565, 0.3474, 0.475], ["Re", "8f", 0.2074, 0.1751, 0.6287], ["Re", "8f", 0.2078, 0.1067, 0.4151], ["S", "8f", 0.0299, 0.4705, 0.4259], ["S", "8f", 0.0836, 0.1385, 0.5182], ["S", "8f", 0.1475, 0.083, 0.8021], ["S", "8f", 0.1637, 0.4046, 0.6705], ["S", "8f", 0.1642, 0.2787, 0.2815], ["S", "8f", 0.2426, 0.4598, 0.9348]], "relaxed_in": "r²SCAN", "starting_structure": "a measured one from the Crystallography Open Database"}, "values": {"r²SCAN_gap_without_the_coupling_eV": 1.69, "r²SCAN_gap_with_the_coupling_eV": 1.64, "valence_top_at": "zone-boundary point k = (1, 0, 0)", "conduction_bottom_at": "zone-boundary point k = (1, 0, 0)", "valence_spin_splitting_meV": 0, "valence_spin_splitting_coefficient_α_eV_Å": 0, "conduction_spin_splitting_meV": 0, "conduction_spin_splitting_coefficient_α_eV_Å": 0}, "ground_state": {"method": "r²SCAN", "program": "dft", "energy_above_hull_meV_per_atom": 0, "magnetic_order": "none"}, "notes_on_the_results": {"notes": ["Without the coupling, neither edge is a threefold level that lies clear of the other bands, so no split-off energy is given."]}, "run_times": {"this_property": ["r²SCAN+SOC single point with band energies (44 atoms, 16 k-points, with a search for the band edges over many further k-points): 50 s on 16 vCPUs (AMD EPYC)."]}}